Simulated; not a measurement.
{"material": "amorphous SiO₂/largely crystalline HfO₂ with an oxide layer of 50% P and 50% Tc", "family": "dipole layers between amorphous silica and largely crystalline hafnia", "design": {"dopant": "P", "codopant": "Tc", "share": 50}, "added_cations_1e14_per_cm2": {"P": 3.63, "Tc": 3.63}, "method": "Learned potentials made this structure. NEP89 quenched the two films, and PET-MAD relaxed them, and then, with every mass set to 25 u, melted the middle of the stack at 5000 K, held it at 3200 K for 4.5 ps, cooled it to 1400 K in 9 ps and then to 100 K, and relaxed it. r²SCAN at 500 eV (PAW, Γ point, dipole correction) then relaxed it for up to 12 steps, towards 0.12 eV/Å. Atoms tagged 0 stayed where the potentials put them, and those tagged 2 moved as one body. The undoped stacks' and crystalline oxides' values were calculated beforehand in the DFT code, with the same PAW files. A threshold shift is the vacuum step of a blank, which is the same stack with a layer of HfO₂, less this stack's. In trials with P alone, no chain of bonds joined the silica to the hafnia in 3 of 16 cells. The shift of such a cell is that of two separate faces with the oxide between them, and not of a bonded gate stack. In trials with Tc alone, no chain of bonds joined the silica to the hafnia in 8 of 11 cells. The shift of such a cell is that of two separate faces with the oxide between them, and not of a bonded gate stack.", "check_against_measurements": "This method missed its check: for six elements, differences between mean shifts were 0.32 V off, where 0.25 was allowed and predicting no change gives 0.44. That supports a large change's direction, and not its size. The other quantities are unchecked. No measured shift was compared for P. No measured shift was compared for Tc.", "limits": "There is no silicon channel, gate metal or fixed charge, and the layer was put at the interface by hand. The potentials have no explicit long-range electrostatics. PET-MAD's energies favour large dipoles more than r²SCAN's do, so it probably exaggerates differences between layers. The slab's free faces can set its gap. The melt's height is fixed by an assumed volume for each oxide, which the added thickness mostly repeats.", "note": "This is one small glass. Its step scatters from glass to glass by 0.6 to 1.2 V, depending on the layer, so only the mean of many is a prediction. A state's shares are as the DFT code divides it among the atoms, and another division would give other shares.", "zero_of_the_shifts": "The blank only adds HfO₂ to HfO₂, which should shift nothing, yet its vacuum step lies 0.26 ± 0.05 V from that of the stack with no layer, for an unknown cause. So the zero of these shifts is unsure by about that much, and those from the blank were mostly more negative than the measured ones.", "r2SCAN": {"vacuum_step_hafnia_less_silica_eV": -2.817, "slab_gap_eV": 0.392, "highest_filled_state_shares": {"O": 0.94, "Si": 0.0, "Hf": 0.01, "Tc": 0.01, "P": 0.05}, "lowest_empty_state_shares": {"O": 0.48, "Si": 0.0, "Hf": 0.03, "Tc": 0.49, "P": 0.0}, "threshold_shift_V": 1.528, "largest_force_left_eV_per_angstrom": 0.112, "dopants": {"P": {"effective_coordination_number": 3.84, "oxygen_bond_angstrom": 1.535, "share_of_its_oxygens_on_Si": 0.0, "share_of_its_oxygens_on_Hf": 0.75}, "Tc": {"effective_coordination_number": 3.95, "oxygen_bond_angstrom": 1.743, "share_of_its_oxygens_on_Si": 0.0, "share_of_its_oxygens_on_Hf": 0.47}}, "Si_O_Si_bridges": 48, "oxygens_on_one_Si": 0, "O_O_bonds": 0}, "structure_from_the_learned_potentials": {"cell_angstrom": [10.5, 10.5, 31.0], "elements": "O O O Si O Si Si Si Si O O O Si O O Si O O Si O Si O O Si O Si O Si O Si O O O O O Si O O Si O Si O O O O O O Si O O O O O O O Si O Si Si Si Si O Si O O O O O Si O O O O Hf O Hf Hf O O O O O O O O O Hf Hf O O O Hf O Hf O O O O Hf O Hf O O O Hf O Hf Hf O O O O Hf Hf Hf O Hf Hf O Hf O O O Hf Hf Hf O O O Hf O Hf O O O O O O O O Hf O O O O O O O Tc O O O O O O O P O O Tc O P P O O O O O O O P O Tc Tc O O", "tags": "10100111100101111100001100001000111111010101001000010001111010110101010022122122122221112121112222212211211121221221111211112212122111212111122211111111111111111111111111111111", "positions_angstrom": [[2.902, 5.28, 9.916], [8.64, 5.703, 7.328], [2.182, 9.787, 8.954], [5.654, 4.928, 6.518], [6.681, 10.021, 8.628], [5.949, 0.934, 8.894], [0.585, 4.21, 11.612], [2.572, 6.312, 11.149], [1.627, 4.817, 9.006], [6.353, 4.644, 7.964], [8.553, 8.902, 7.21], [1.019, 2.738, 12.059], [1.719, 0.686, 8.309], [8.229, 1.013, 11.767], [7.886, 6.225, 11.65], [9.212, 10.338, 11.2], [4.596, 0.664, 9.756], [0.243, 0.253, 11.56], [2.967, 1.622, 5.74], [2.766, 3.223, 5.429], [8.082, 9.222, 8.707], [2.188, 3.916, 7.798], [7.894, 7.837, 9.537], [1.359, 1.396, 11.223], [8.873, 7.211, 5.181], [7.969, 4.474, 8.175], [9.904, 9.843, 5.169], [2.728, 4.519, 6.382], [9.588, 4.428, 12.115], [0.227, 0.651, 5.71], [0.451, 7.987, 6.55], [4.494, 1.259, 5.246], [7.18, 3.533, 11.844], [9.103, 10.165, 9.571], [8.339, 4.518, 9.719], [2.797, 8.325, 9.162], [1.377, 1.603, 9.598], [6.237, 8.125, 11.57], [8.563, 2.838, 5.787], [2.87, 1.139, 11.711], [8.208, 5.837, 5.757], [6.847, 1.936, 9.792], [2.876, 1.287, 7.334], [5.567, 1.416, 12.042], [8.455, 3.114, 7.401], [5.592, 3.574, 5.653], [1.543, 5.458, 12.096], [9.53, 8.482, 5.996], [0.432, 0.506, 7.325], [6.58, 5.996, 5.71], [1.726, 0.815, 5.048], [1.932, 7.609, 10.363], [4.114, 5.325, 6.644], [0.811, 6.047, 8.336], [7.326, 1.817, 5.372], [7.729, 7.748, 11.16], [4.224, 9.576, 11.945], [4.332, 0.584, 11.377], [4.679, 8.18, 11.289], [1.43, 6.865, 7.084], [6.966, 1.978, 11.419], [1.761, 5.754, 5.933], [8.208, 4.682, 11.326], [0.564, 4.152, 9.992], [8.563, 4.352, 5.101], [3.907, 6.864, 11.875], [5.712, 1.647, 7.485], [4.332, 8.268, 9.687], [5.797, 2.002, 5.914], [8.709, 8.893, 11.792], [2.737, 7.598, 7.715], [9.898, 2.016, 5.406], [8.226, 3.086, 24.139], [9.7, 10.085, 25.524], [3.644, 5.478, 15.354], [9.702, 3.085, 25.524], [1.862, 8.335, 24.42], [4.246, 8.375, 22.456], [0.496, 4.833, 25.891], [2.976, 6.585, 24.136], [3.404, 6.828, 20.865], [5.697, 6.587, 23.942], [8.555, 1.336, 25.952], [3.303, 4.835, 25.95], [8.224, 6.588, 24.14], [0.951, 6.215, 20.338], [5.286, 2.966, 21.76], [9.659, 5.535, 16.455], [0.495, 8.336, 25.894], [0.831, 1.153, 14.564], [5.696, 10.085, 23.943], [5.471, 10.101, 21.872], [1.563, 4.793, 22.295], [10.326, 6.411, 21.966], [0.449, 3.084, 23.936], [5.744, 1.335, 25.899], [2.978, 3.085, 24.135], [8.555, 8.337, 25.952], [4.45, 3.084, 25.526], [4.194, 1.171, 21.729], [7.113, 1.336, 24.428], [3.302, 1.336, 25.949], [1.236, 6.242, 15.868], [8.073, 6.404, 16.684], [7.114, 4.836, 24.426], [9.424, 4.663, 22.268], [2.738, 4.705, 20.558], [0.056, 10.192, 21.67], [0.446, 10.084, 23.937], [4.33, 4.794, 21.952], [0.447, 6.586, 23.937], [8.556, 4.838, 25.951], [5.39, 6.562, 21.862], [7.111, 8.337, 24.429], [1.865, 4.834, 24.42], [1.487, 1.392, 22.319], [0.188, 3.058, 21.854], [7.884, 8.311, 20.464], [6.847, 4.97, 22.065], [4.446, 10.085, 25.527], [6.834, 8.4, 22.323], [9.064, 10.0, 20.23], [9.413, 1.47, 21.728], [3.265, 9.239, 18.065], [1.864, 1.336, 24.42], [9.7, 6.586, 25.523], [3.565, 9.31, 20.364], [5.744, 4.835, 25.896], [6.558, 10.132, 20.225], [4.447, 6.584, 25.526], [5.699, 3.084, 23.942], [2.661, 1.366, 20.292], [3.964, 3.132, 20.183], [1.74, 7.99, 18.776], [3.302, 8.335, 25.948], [7.781, 8.279, 18.404], [0.495, 1.336, 25.891], [2.398, 7.494, 14.291], [9.628, 8.292, 21.903], [6.73, 1.223, 22.28], [7.922, 1.148, 20.319], [2.974, 10.086, 24.136], [8.224, 10.086, 24.139], [5.743, 8.335, 25.901], [2.428, 2.46, 16.264], [6.862, 2.989, 20.526], [9.355, 3.594, 16.942], [9.306, 3.605, 20.068], [6.486, 7.746, 17.263], [10.489, 1.4, 17.26], [9.771, 6.226, 14.432], [8.353, 1.77, 18.431], [5.207, 8.935, 17.896], [2.232, 10.149, 16.398], [6.569, 8.243, 15.669], [1.773, 8.416, 22.086], [1.288, 6.539, 18.842], [10.472, 8.766, 15.249], [3.264, 0.663, 18.568], [1.399, 1.16, 16.128], [0.444, 7.992, 12.699], [2.787, 6.622, 15.623], [3.126, 8.246, 21.375], [8.333, 1.509, 15.884], [6.168, 7.147, 20.241], [5.62, 6.333, 17.446], [2.396, 5.5, 18.623], [3.216, 7.688, 16.623], [1.177, 0.03, 20.166], [7.303, 5.005, 19.017], [8.98, 2.084, 17.057], [1.45, 3.09, 20.265], [0.502, 7.501, 14.291], [7.974, 4.638, 20.482], [8.717, 6.372, 20.593], [10.471, 6.297, 18.131]]}, "structure_after_r2SCAN": {"cell_angstrom": [10.5, 10.5, 31.0], "elements": "O O O Si O Si Si Si Si O O O Si O O Si O O Si O Si O O Si O Si O Si O Si O O O O O Si O O Si O Si O O O O O O Si O O O O O O O Si O Si Si Si Si O Si O O O O O Si O O O O Hf O Hf Hf O O O O O O O O O Hf Hf O O O Hf O Hf O O O O Hf O Hf O O O Hf O Hf Hf O O O O Hf Hf Hf O Hf Hf O Hf O O O Hf Hf Hf O O O Hf O Hf O O O O O O O O Hf O O O O O O O Tc O O O O O O O P O O Tc O P P O O O O O O O P O Tc Tc O O", "tags": "10100111100101111100001100001000111111010101001000010001111010110101010022122122122221112121112222212211211121221221111211112212122111212111122211111111111111111111111111111111", "positions_angstrom": [[2.94, 5.31, 9.886], [8.64, 5.703, 7.328], [2.184, 9.789, 8.96], [5.654, 4.928, 6.518], [6.681, 10.021, 8.628], [5.959, 0.937, 8.891], [0.62, 4.221, 11.62], [2.611, 6.315, 11.136], [1.65, 4.83, 9.001], [6.353, 4.644, 7.964], [8.553, 8.902, 7.21], [0.965, 2.72, 12.071], [1.719, 0.686, 8.309], [8.243, 0.929, 11.778], [7.806, 6.2, 11.638], [9.254, 10.277, 11.206], [4.607, 0.675, 9.761], [0.279, 0.215, 11.573], [2.967, 1.622, 5.74], [2.766, 3.223, 5.429], [8.082, 9.222, 8.707], [2.188, 3.916, 7.798], [7.89, 7.832, 9.532], [1.362, 1.391, 11.225], [8.873, 7.211, 5.181], [7.969, 4.474, 8.175], [9.904, 9.843, 5.169], [2.728, 4.519, 6.382], [9.636, 4.546, 12.109], [0.227, 0.651, 5.71], [0.451, 7.987, 6.55], [4.494, 1.259, 5.246], [7.282, 3.475, 11.868], [9.119, 10.138, 9.58], [8.359, 4.506, 9.719], [2.797, 8.326, 9.161], [1.37, 1.598, 9.603], [6.265, 8.194, 11.564], [8.563, 2.838, 5.787], [2.886, 1.19, 11.71], [8.208, 5.837, 5.757], [6.876, 1.917, 9.799], [2.876, 1.287, 7.334], [5.6, 1.404, 12.05], [8.455, 3.114, 7.401], [5.592, 3.574, 5.653], [1.637, 5.422, 12.104], [9.53, 8.482, 5.996], [0.432, 0.506, 7.325], [6.58, 5.996, 5.71], [1.726, 0.815, 5.048], [1.94, 7.61, 10.375], [4.114, 5.325, 6.644], [0.811, 6.047, 8.336], [7.326, 1.817, 5.372], [7.743, 7.732, 11.151], [4.217, 9.599, 11.945], [4.342, 0.608, 11.375], [4.699, 8.209, 11.288], [1.43, 6.865, 7.084], [7.013, 1.936, 11.419], [1.761, 5.754, 5.933], [8.233, 4.678, 11.324], [0.613, 4.157, 10.006], [8.563, 4.352, 5.101], [3.924, 6.896, 11.891], [5.712, 1.647, 7.485], [4.334, 8.274, 9.692], [5.797, 2.002, 5.914], [8.81, 8.804, 11.791], [2.737, 7.598, 7.715], [9.898, 2.016, 5.406], [9.158, 3.175, 24.996], [10.632, 10.174, 26.381], [4.431, 6.022, 15.665], [10.633, 3.174, 26.381], [2.794, 8.424, 25.278], [5.184, 8.456, 23.356], [1.427, 4.922, 26.748], [3.907, 6.674, 24.993], [4.344, 6.928, 21.743], [6.628, 6.676, 24.799], [9.486, 1.425, 26.809], [4.235, 4.924, 26.807], [9.156, 6.677, 24.997], [1.871, 6.255, 21.121], [6.244, 3.065, 22.627], [10.553, 5.684, 17.176], [1.427, 8.425, 26.751], [1.608, 1.309, 15.29], [6.627, 10.174, 24.8], [6.388, 10.182, 22.731], [2.495, 4.897, 23.141], [11.298, 6.512, 22.798], [1.381, 3.173, 24.793], [6.675, 1.424, 26.756], [3.909, 3.174, 24.992], [9.487, 8.426, 26.81], [5.381, 3.173, 26.383], [5.144, 1.275, 22.612], [8.044, 1.425, 25.285], [4.234, 1.425, 26.806], [1.99, 6.481, 16.377], [9.052, 6.63, 17.577], [8.046, 4.925, 25.283], [10.359, 4.752, 23.075], [3.707, 4.777, 21.414], [0.997, 10.293, 22.513], [1.378, 10.173, 24.794], [5.265, 4.872, 22.83], [1.379, 6.675, 24.794], [9.488, 4.927, 26.808], [6.335, 6.647, 22.722], [8.042, 8.426, 25.286], [2.796, 4.922, 25.278], [2.42, 1.473, 23.178], [1.158, 3.139, 22.704], [8.796, 8.414, 21.296], [7.798, 5.066, 22.942], [5.378, 10.174, 26.384], [7.769, 8.484, 23.17], [9.998, 10.101, 21.08], [10.358, 1.587, 22.538], [4.126, 9.348, 18.773], [2.795, 1.425, 25.277], [10.632, 6.675, 26.38], [4.525, 9.44, 21.282], [6.676, 4.924, 26.753], [7.476, 10.222, 21.084], [5.379, 6.673, 26.383], [6.63, 3.173, 24.799], [3.641, 1.416, 21.129], [4.954, 3.208, 21.044], [2.753, 8.044, 19.635], [4.234, 8.424, 26.805], [8.638, 8.427, 19.269], [1.426, 1.425, 26.748], [2.92, 7.97, 14.875], [10.595, 8.383, 22.738], [7.672, 1.308, 23.125], [8.849, 1.221, 21.156], [3.906, 10.174, 24.993], [9.155, 10.175, 24.996], [6.674, 8.424, 26.758], [3.195, 2.655, 16.989], [7.868, 3.121, 21.425], [10.144, 3.778, 17.753], [10.326, 3.733, 20.871], [7.414, 7.842, 18.046], [11.274, 1.593, 17.994], [10.432, 6.274, 15.154], [9.231, 1.942, 19.299], [6.036, 8.936, 18.692], [2.975, 10.355, 17.229], [7.529, 8.448, 16.5], [2.716, 8.49, 22.947], [2.31, 6.585, 19.645], [10.911, 8.916, 15.741], [4.208, 0.741, 19.399], [2.169, 1.349, 16.855], [0.816, 7.986, 13.22], [3.479, 7.037, 16.083], [4.084, 8.347, 22.254], [9.025, 1.7, 16.761], [7.092, 7.215, 21.092], [6.569, 6.404, 18.079], [3.464, 5.584, 19.496], [3.888, 7.978, 17.218], [2.127, 0.101, 21.02], [8.328, 5.124, 19.879], [9.756, 2.276, 17.879], [2.436, 3.162, 21.129], [1.039, 7.654, 14.84], [8.98, 4.717, 21.345], [9.642, 6.479, 21.475], [11.592, 6.307, 18.811]]}, "run_times": ["melt and quench of 2 cells with the learned potential PET-MAD, 64 runs (176 atoms): 3,109 to 8,227 s each on 4 vCPUs (AMD EPYC, Intel Xeon).", "r²SCAN relaxation, 126 runs (176 atoms): 161 to 2,006 s each on 16 vCPUs (AMD EPYC, Intel Xeon).", "HSE06 single point, 3 runs (176 atoms): 823 to 1,023 s each on 16 vCPUs (AMD EPYC)."]}